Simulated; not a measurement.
{"formula": "C4H6O4", "space_group": "P2_1/c", "property": "effective masses", "method": {"name": "r²SCAN+rVV10 without spin–orbit coupling or phonons, as the bare bands' conductivity masses, averaged over each edge's carriers at 300 K", "program": "The DFT code and BoltzTraP2 26.3.1"}, "notes": ["A carrier's mass is the harmonic mean over directions.", "The distance to the next band is the least at one k-point, among the states within 0.1 eV of the edge.", "Coordinates of k are in the reciprocal axes of the conventional cell.", "The remaining notes are on the crystal's structure and ground state.", "In a crystal of molecules, the gap in r²SCAN+rVV10 was typically 35 to 45% narrower than by G₀W₀ in our tests."], "caution": "The crystal's structure or ground state is in some doubt; see the notes after the results.", "structure": {"cell": {"a": 5.348, "b": 8.669, "c": 4.879, "beta": 95.16}, "sites": [["C", "4e", 0.0847, 0.0674, 0.4751], ["C", "4e", 0.2634, 0.0338, 0.264], ["H", "4e", 0.0248, 0.6691, 0.0959], ["H", "4e", 0.1941, 0.1042, 0.6635], ["H", "4e", 0.4503, 0.618, 0.3973], ["O", "4e", 0.2492, 0.5809, 0.6151], ["O", "4e", 0.4367, 0.1407, 0.2526]], "relaxed_in": "r²SCAN+rVV10", "starting_structure": "a measured one from the Crystallography Open Database"}, "values": {"electron_mass_mₑ": 4.6, "electron_masses_by_direction_mₑ": {"at 6° from [10−1]": 2.4, "along b": 6.2, "along [101]": 14}, "electron_density_of_states_mass_mₑ": 12, "effective_density_of_conduction_states_at_300_K_per_cm3": 9.9e+20, "conduction_bottom_at": "zone-boundary point k = (0.5, 0, 0)", "distance_to_the_next_conduction_band_eV": 0.0, "hole_mass_mₑ": 9.8, "hole_masses_by_direction_mₑ": {"at 2° from [10−1]": 4.8, "along b": 14, "at 7° from [101]": 45}, "hole_density_of_states_mass_mₑ": 20, "effective_density_of_valence_states_at_300_K_per_cm3": 2.3e+21, "valence_top_at": "near k = (0.5, 0, −0.14)", "distance_to_the_next_valence_band_eV": 0.0}, "ground_state": {"method": "r²SCAN+rVV10", "program": "dft", "energy_above_hull_meV_per_atom": 96, "magnetic_order": "none"}, "notes_on_the_results": {"notes": ["The valence band comes within 0.02 eV of its top at the zone-boundary point k = (0.5, 0, 0) too.", "The remaining notes are on the crystal's structure and ground state.", "Its volume ends 7% smaller than in the measured structure from which it began. The calculation leaves out thermal and zero-point expansion.", "Learned potentials relaxed some other structures of this formula and put them higher, and DFT didn't calculate them, so one may still be lower."], "on_the_method": {"known_error": "We have no test on crystals of molecules or on bands as narrow as its electrons' and holes', whose masses depend strongly on the functional, and whose real carriers often hop as small polarons."}}, "run_times": {"this_property": ["r²SCAN+rVV10 single point with band energies, 5 runs (28 atoms, 40 k-points): from 8 s (bands at 80 k-points) to 14 s (bands at 320 k-points) on 16 vCPUs (AMD EPYC), summing to 56 s.", "r²SCAN+rVV10 single point with band energies (28 atoms, 40 k-points, bands at 2 k-points): 8 s on 4 vCPUs (AMD EPYC).", "BoltzTraP2, band interpolation and Boltzmann transport (28 atoms, 8 bands, 593 irreducible k-points): 9 s on 4 vCPUs (AMD EPYC).", "Together these used 16 vCPU-minutes."]}}